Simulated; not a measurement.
{"formula": "ZnMn11O16", "space_group": "C222", "property": "magnetic ordering temperature, exchange couplings and magnons", "method": {"name": "r²SCAN linear response, with a classical Monte Carlo", "program": "The DFT code and UppASD 6.0.2"}, "notes": ["These values belong to the calculated collinear order, which may well not be the real one, and another order would have others.", "The spins are turned slightly, with all the electrons free to relax, and the energy is mapped on E = −Σ J e·e over pairs of unit vectors, so a positive J favours parallel spins.", "The response leaves out the U with which the crystal was relaxed.", "The model leaves out anisotropy, which can hold a collinear order against a small gain.", "The Curie–Weiss temperature is much rougher than an ordering temperature, and can have the wrong sign where couplings compete.", "A coupling's neighbours are the number of such pairs that an atom of its first site has, on average.", "An element's sites are numbered as they come in the structure.", "The remaining notes are on the crystal's structure and ground state.", "In our tests on oxides, the gap in r²SCAN with a U missed measured ones by 0.5 eV on average, and was about as often too wide as too narrow.", "r²SCAN+U can choose the wrong magnetic order, or give one to a crystal that really has none."], "caution": "Some of these results are doubtful; see the notes after them.", "structure": {"cell": {"a": 8.116, "b": 9.427, "c": 8.193}, "sites": [["Zn", "2a", 0, 0, 0], ["Mn", "2c", 0.5, 0, 0.5], ["Mn", "4k", 0.25, 0.25, 0.7502], ["Mn", "8l", 0.1239, 0.1241, 0.3731], ["Mn", "8l", 0.1264, 0.3757, 0.1234], ["O", "8l", 0.1107, 0.3832, 0.8884], ["O", "8l", 0.1123, 0.117, 0.6097], ["O", "8l", 0.1355, 0.1291, 0.1356], ["O", "8l", 0.1393, 0.3669, 0.359]], "relaxed_in": "r²SCAN+U (U = 1.7 eV on Mn)", "starting_structure": "a calculated one from the Materials Project"}, "values": {"curie_temperature_K": null, "mean_field_temperature_K": null, "curie_weiss_temperature_K": -379, "model_keeps_the_order": false, "magnon_bandwidth_meV": null, "mean_spins_with_what_they_induce_μB": {"Mn1": 4.81, "Mn2": 4.8, "Mn3": 3.94, "Mn4": 3.94}, "chief_couplings": [{"pair": "Mn3–Mn4", "distance_Å": 2.88, "neighbours": 1, "spins": "opposed", "J_meV": -24.2}, {"pair": "Mn3–Mn4", "distance_Å": 3.13, "neighbours": 1, "spins": "parallel", "J_meV": -3.1}, {"pair": "Mn4–Mn4", "distance_Å": 2.88, "neighbours": 1, "spins": "opposed", "J_meV": -24.3}, {"pair": "Mn4–Mn4", "distance_Å": 3.11, "neighbours": 3, "spins": "67% opposed", "J_meV": {"from": -5.5, "to": -3.4}}, {"pair": "Mn3–Mn3", "distance_Å": 2.89, "neighbours": 1, "spins": "opposed", "J_meV": -23.9}, {"pair": "Mn3–Mn3", "distance_Å": 3.08, "neighbours": 1, "spins": "opposed", "J_meV": -5.2}, {"pair": "Mn2–Mn4", "distance_Å": 3.43, "neighbours": 4, "spins": "half opposed", "J_meV": {"from": -9.6, "to": -5.7}}, {"pair": "Mn2–Mn4", "distance_Å": 3.81, "neighbours": 2, "spins": "half opposed", "J_meV": -9.9}, {"pair": "Mn2–Mn3", "distance_Å": 3.81, "neighbours": 2, "spins": "half opposed", "J_meV": -9.8}, {"pair": "Mn1–Mn3", "distance_Å": 3.83, "neighbours": 4, "spins": "half opposed", "J_meV": -8.8}, {"pair": "Mn1–Mn4", "distance_Å": 3.46, "neighbours": 2, "spins": "opposed", "J_meV": -9.6}, {"pair": "Mn1–Mn4", "distance_Å": 3.46, "neighbours": 2, "spins": "parallel", "J_meV": -7.0}]}, "ground_state": {"method": "r²SCAN+U", "program": "dft", "energy_above_hull_meV_per_atom": 0, "magnetic_order": "ferrimagnetic", "kind_of_order_is_decided_in_this_method": false}, "notes_on_the_results": {"notes": ["In this calculation it is an insulator. The moments on O1 (0.12 μB), O2 (0.12 μB) and O4 (0.11 μB) count as induced, and not as spins. Induced moments are by Hirshfeld's partitioning.", "All of one atom's couplings add up to: Mn1 +20.2, Mn2 +11.8, Mn3 +55.4, Mn4 +50.7 meV. In such a sum each counts as positive where it favours this order. The model fades them out between 7 and 14 Å, and each sum is of the faded ones, though the chief couplings are given whole. Couplings that aren't listed change these sums markedly. Pairs that the crystal's symmetry relates have different couplings in this order, which no Heisenberg model on a rigid lattice would give. The couplings are therefore averaged, and then add up to: Mn1 +8.74, Mn2 +3.51, Mn3 +51.8, Mn4 +47.3 meV. In the model, parallel spins lie 68 meV per spin above this order, with the structure held.", "Cooled in UppASD, the model ends in a spiral or canted state, 3.6 meV per spin below this order. That gain is 15.9% of the cooled state's energy. In that state the Mn2–Mn4 pairs at 3.43 Å that are parallel in this order have a mean cosine of −0.23, and the Mn2–Mn3 pairs at 3.81 Å that are parallel in this order have a mean cosine of −0.40. That is for the averaged couplings. With those that were calculated, a small turn lowers this order's energy markedly, so a canted state or another order may lie lower.", "In a classical Monte Carlo (UppASD) the cooled state orders at 52 K, against 203 K in mean field. Since that state isn't the collinear order that was calculated, neither of its temperatures is given as a value. Couplings from small turns may not hold so far from the calculated order, so they suggest only that turning some spins would lower it. In a ferrimagnet the Curie–Weiss temperature describes only the susceptibility far above the transition, and says little about the transition itself.", "The response is on a k-mesh of 75 points, with a smearing of 0.05 eV.", "With the same couplings, quantum spins that all had one S would have mean-field and Curie–Weiss temperatures (S + 1)/S times as large as these classical ones. But the model's moments differ in size, and if the real spins do too, no such factor holds.", "For Cr, Mn, Fe and Ni, r²SCAN's couplings are usually too strong (judging by Alaei et al., arXiv:2504.15764). Classical spins order too low, which partly hides that in the temperature.", "The remaining notes are on the crystal's structure and ground state.", "The magnetic order is undecided, since the lowest states are too close to rank with confidence.", "The gap depends on the order: in r²SCAN+U and on the same k-points, another state, with opposed spins and no net moment, has a gap that is 0.22 eV wider.", "In its magnetic order, a distortion shifts atoms by up to 0.02 Å, which is averaged out in the structure that is given."]}, "run_times": {"this_property": ["r²SCAN single point (28 atoms, 60 k-points, spin-polarised, light settings): 40 s on 16 vCPUs (AMD EPYC).", "r²SCAN single point with exchange couplings (28 atoms, 75 k-points, spin-polarised): 46 min on 16 vCPUs (Intel Xeon).", "UppASD, classical Heisenberg Monte Carlo temperature scan with the model's ground state (11 spins and 2,213 couplings per cell, supercells of some thousands of spins): 5.1 min on 2 vCPUs (AMD EPYC).", "Together these used 13 vCPU-hours."]}}